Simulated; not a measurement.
{"formula": "TaNb6W", "space_group": "P4/mmm", "property": "electric field gradients and quadrupole couplings", "method": {"name": "r²SCAN", "program": "dft", "known_error": "In our tests on 74 crystals, 83 quadrupole couplings of various elements lay typically 10% from the measured ones, and within 25% four times in five, though small ones can be far off."}, "notes": ["The gradients are for atoms at rest. Vzz is the tensor's principal value of largest size. A coupling is the size of eQVzz/h, for the isotope's tabulated quadrupole moment Q (Stone, IAEA, INDC(NDS)-0833, 2021). A site's number counts its element's sites in the structure's order.", "Spin–orbit coupling is left out, which can move the gradients at and beside Ta and W. In our tests it moved some heavy elements' by next to nothing, and Bi's in Bi₂Se₃ by over half."], "caution": "Some of these results are doubtful; see the notes after them.", "values": {"sites": {"Ta": {"Vzz_1e21_V_per_m2": 0.05, "asymmetry": 0.0, "isotope": "181Ta", "quadrupole_coupling_size_MHz": 4.19, "highest_NQR_line_MHz": 0.898}, "Nb1": {"Vzz_1e21_V_per_m2": 0.35, "asymmetry": 0.0, "Vzz_axis": "along c", "isotope": "93Nb", "quadrupole_coupling_size_MHz": 2.71, "highest_NQR_line_MHz": 0.452}, "Nb2": {"Vzz_1e21_V_per_m2": 0.13, "asymmetry": 0.0, "Vzz_axis": "along c", "isotope": "93Nb", "quadrupole_coupling_size_MHz": 1.02, "highest_NQR_line_MHz": 0.17}, "Nb3": {"Vzz_1e21_V_per_m2": -1.86, "asymmetry": 0.75, "Vzz_axis": "at right angles to c", "isotope": "93Nb", "quadrupole_coupling_size_MHz": 14.4, "highest_NQR_line_MHz": 2.29}, "W": {"Vzz_1e21_V_per_m2": null}}}, "structure": {"cell": {"a": 4.641, "c": 6.581}, "sites": [["Ta", "1a", 0, 0, 0], ["Nb", "1b", 0, 0, 0.5], ["Nb", "1c", 0.5, 0.5, 0], ["Nb", "4i", 0, 0.5, 0.2552], ["W", "1d", 0.5, 0.5, 0.5]], "relaxed_in": "r²SCAN", "starting_structure": "a calculated one from the Open Quantum Materials Database"}, "ground_state": {"method": "r²SCAN", "program": "dft", "energy_above_hull_meV_per_atom": 19, "magnetic_order": "none"}, "notes_on_the_results": {"notes": ["In 10²¹ V/m², Vzz comes out as −0.77 (asymmetry 0.00) at W. That isn't given as a value, since it changes much with the k-points.", "At Nb1, a coarser mesh of k-points changes the gradient by 7%.", "At Nb2, a coarser mesh of k-points changes the gradient by 22%.", "At Nb3, a coarser mesh of k-points changes the gradient by 7%.", "By Löwdin's projections, Nb1's d orbitals hold 4.37 electrons, and dxy + dx²−y² − (dxz + dyz)/2 − dz² is +0.01, with z along the axis of Vzz; Nb2's d orbitals hold 4.35 electrons, and dxy + dx²−y² − (dxz + dyz)/2 − dz² is −0.01, with z along the axis of Vzz; Nb3's d orbitals hold 4.37 electrons, and dxy + dx²−y² − (dxz + dyz)/2 − dz² is +0.02, with z along the axis of Vzz. These counts move charge from anions to cations, so they compare only between sites with like neighbours, and to about 0.03 electron. A positive imbalance makes Vzz more positive, but uneven p orbitals, which aren't counted, often outweigh it.", "At Ta, a coarser mesh of k-points may change the gradient by up to a quarter, or by 0.04 × 10²¹ V/m² where it is small."]}, "run_times": {"this_property": ["r²SCAN single point with electric field gradients (8 atoms, 2,704 k-points): 7 s on 16 vCPUs (AMD EPYC).", "r²SCAN single point with electric field gradients (8 atoms, 1,372 k-points): 26 s on 4 vCPUs (AMD EPYC).", "r²SCAN single point (8 atoms, 640 k-points): 18 s on 4 vCPUs (AMD EPYC).", "Together these used 4.8 vCPU-minutes."]}}